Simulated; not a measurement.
{"property": "XPS core-level shifts at a defect", "host": "rhombohedral LaAlO₃", "formula": "LaAlO3", "space_group": "R-3c", "defect": "Hf on a site of Al next to N on a site of O", "symbol": "Hf_Al–N_O(0)", "charge": 0, "series": ["Core-level shifts of Hf in rhombohedral LaAlO₃", "Core-level shifts of N in rhombohedral LaAlO₃", "Core-level shifts of the host's atoms around a guest on a site of Al next to N on a site of O in rhombohedral LaAlO₃"], "method": "Every value is calculated by DFT, and not measured, in the plane-wave PAW program VASP 6.6.1. The cell has 160 sites, on a lattice from r²SCAN in our DFT code, with one mean-value k-point, a cutoff of 410 eV and the PAW files Al_GW, Hf_sv_GW, La, N and O. The start is the lowest state of this charge in an earlier search of many sites, shapes and spins, in r²SCAN and HSE06. Its relaxation is in the meta-GGA r²SCAN, as a closed shell. That state's bonds, charges and core levels are used to choose at most three atoms, within 5.5 Å of the defect. On that structure, r²SCAN, the screened hybrid HSE06 and the GGA PBEsol give each one's binding energy as the difference of two total energies (ΔSCF), without and with a whole core hole. Its electron leaves the cell, the valence electrons relax, and the atoms and the other core electrons are held. The hole has no spin, and there is no spin–orbit coupling. Such an energy holds a constant of the PAW file, so only its shift is given, from a reference in the same supercell. Our own code aligns each cell with the perfect one by its far atoms' core levels, and takes out the potential of a charged defect's images, as Kumagai and Oba's point charges (Phys. Rev. B 89, 195205) in the crystal's calculated static permittivity. Bader charges are from critic2, with the smooth valence density summed in the whole density's basins, so they can differ from all-electron ones. The warm-ups start from neutral atoms' density, which in a charged cell draws a harmless warning from VASP's mixer (BRMIX).", "definitions": "A positive shift is to a higher binding energy. It's that between two peaks of one sample, with one Fermi level, in the limit of few defects. A defect that moves the Fermi level also moves all the peaks together, which isn't counted. A charged defect's own potential is counted, with no screening by free carriers or by a nearby defect of the other sign. The initial-state part is from the Kohn–Sham core level in the ground state, and the screening part is the rest, which is negative where the electrons screen the hole better than at the reference. The final state is the one that an SCF with a closed shell reached, and there are no satellites, widths or intensities. Few atoms lie beside a dilute defect, so a shift doesn't show that its peak could be seen. A small v is a vacancy.", "lab_check": "This method missed its lab check, whose mark was a mean miss of 25%. On 36 shifts of a host's atom with one or two known bonds changed, r²SCAN's mean miss was 0.63 eV, or 56% of the measured shifts' mean size (59% in HSE06 and 52% in PBEsol). Of the 34 that were measured at 0.3 eV or more, it gave 33 the right sign and 1 almost no shift, but it gave the smaller shift of Si–H in silicon the wrong sign. All are lines of O, C, Si, Ge or As, so no metal's line was checked, and none was measured at a lone defect in a bulk crystal. They are of the same bond at a surface, at an interface or in a film, where its strain, screening and charge differ. Our shift was too large in 13 of the 14 where our defect was charged (mostly O–H), and too small in 15 of the 22 where it was neutral. On 6 shifts between two forms of a guest, mostly in heavily doped or implanted samples, r²SCAN's mean miss was 2.55 eV (89%), with every sign right. Most of that miss is from two shifts in SiO₂ between forms of opposite charge, which it made about 2.5 times too large.", "known_error": "In our tests in r²SCAN, a cell about twice as large moved 35 shifts at 16 charged defects by a mean 0.02 eV (1.5% of their mean size) and at most 0.08, and 12 shifts at 6 neutral ones by a mean 0.04 eV (6%) and at most 0.15, at a deep defect in silicon. A cutoff of 600 eV with harder PAW files for the light elements moved 20 shifts by a mean 0.01 eV (0.7%). Like atoms' core levels in the perfect cells differ by up to 0.04 eV, and mostly by under 0.01, so a shift of under 0.1 eV means little. Searching 61 defects again, with three times the random moves, found a lower state at 7 of their 183 stable charges (4%).", "notes": ["In our tests on a few gas molecules, this PAW file for Hf, with its frozen core, made Hf 4f shifts from the HfO₂ molecule's line about 0.3 eV (19%) larger than all-electron ΔSCF's in PySCF."], "lines": [{"line": "Hf 4f", "atom": "Hf1", "which": "the defect's own Hf", "neighbours_in_r²SCAN": "1 N at 1.98 Å and 5 O at 2.03 to 2.09 Å", "Bader_charge_in_r²SCAN_e": 2.44, "against": "the line of Hf_Al(+1) in the same crystal", "shift_eV": {"r²SCAN": -0.85, "HSE06": -0.89, "PBEsol": -0.79}, "agreement_between_methods": "The three methods agree on the sign. They span 0.10 eV, or 12% of their mean size.", "parts_in_r²SCAN_eV": {"initial_state": -0.72, "screening": -0.13}, "alignment_and_images_included_in_r²SCAN_eV": -0.11, "reference_sites_in_r²SCAN": [{"neighbours": "6 O at 2.02 Å", "Bader_charge_e": 2.52}]}, {"line": "N 1s", "atom": "N2", "which": "the defect's own N", "neighbours_in_r²SCAN": "1 Al at 1.86 Å, 1 Hf at 1.98 Å and 4 La at 2.51 to 2.91 Å", "Bader_charge_in_r²SCAN_e": -1.85, "against": "the line of N_O(-1) in the same crystal", "shift_eV": {"r²SCAN": 0.44, "HSE06": 0.48, "PBEsol": 0.41}, "agreement_between_methods": "The three methods agree on the sign. They span 0.07 eV, or 16% of their mean size.", "parts_in_r²SCAN_eV": {"initial_state": 0.49, "screening": -0.05}, "alignment_and_images_included_in_r²SCAN_eV": 0.2, "reference_sites_in_r²SCAN": [{"neighbours": "2 Al at 1.90 Å and 4 La at 2.46 to 2.76 Å", "Bader_charge_e": -2.02}]}, {"line": "O 1s", "atom": "O6", "which": "the O whose bonds the defect changes most, or one of several such, which is on or near a site of its own, 2.0 Å from the nearest part of the defect", "neighbours_in_r²SCAN": "1 Al at 1.84 Å, 1 Hf at 2.04 Å and 4 La at 2.47 to 3.05 Å", "Bader_charge_in_r²SCAN_e": -1.46, "against": "the line of O in the perfect crystal", "shift_eV": {"r²SCAN": 0.17, "HSE06": 0.2, "PBEsol": 0.16}, "agreement_between_methods": "The three methods agree on the sign. They span 0.04 eV, or 23% of their mean size.", "parts_in_r²SCAN_eV": {"initial_state": 0.27, "screening": -0.1}, "alignment_and_images_included_in_r²SCAN_eV": 0.08, "reference_sites_in_r²SCAN": [{"neighbours": "2 Al at 1.90 Å and 4 La at 2.52 to 2.85 Å", "Bader_charge_e": -1.55}]}], "structure_in_r²SCAN": {"shape": "One Hf lies on a 6-fold site of Al, with 1 N at 1.98 Å and 5 O at 2.03 to 2.09 Å. One N lies on a 6-fold site of O, with 1 Al at 1.86 Å, 1 Hf at 1.98 Å and 4 La at 2.51 to 2.91 Å. Those two atoms are 1.98 Å apart.", "largest_force_eV_per_Å": 0.03, "triplet_above_the_closed_shell_at_this_structure_and_k_point_eV": 4.29, "nearest_and_most_shifted_atoms": {"columns": "atom, x, y and z (Å from the defect's middle), Bader charge (e), and initial-state shift (eV; Al 2p, Hf 4f, La 3d, N 1s and O 1s) from its own site in the perfect crystal, or for one of the defect's own atoms from its reference", "rows": ["Hf1 0.748 0.317 -0.563 +2.44 -0.72", "N2 -0.747 -0.317 0.563 -1.85 +0.49", "Al3 -1.960 -1.237 1.640 +2.50 -0.45", "O4 0.558 -1.260 -1.833 -1.46 +0.25", "O5 -0.482 1.414 -1.757 -1.46 +0.27", "O6 1.081 1.975 0.570 -1.46 +0.27", "O7 2.139 -0.727 0.497 -1.46 +0.25", "O8 2.347 0.951 -1.743 -1.47 +0.05", "La9 -1.965 1.876 0.543 +2.10 -0.20", "O10 -2.151 0.310 2.768 -1.55 -0.09", "La11 -1.968 -1.259 -1.646 +2.12 -0.08", "O12 -3.429 -0.637 0.548 -1.55 -0.08", "O13 -0.510 -1.879 2.756 -1.55 -0.05", "La14 0.743 0.298 2.745 +2.12 -0.03", "O15 -1.782 -2.833 0.550 -1.55 -0.04", "La16 0.732 -2.825 0.548 +2.13 +0.03", "Al17 3.506 1.887 -2.798 +2.52 -0.11", "La18 -4.611 0.327 2.708 +2.15 -0.12"]}, "references": {"Hf_Al(+1)": "One Hf lies on a 6-fold site of Al, with 6 O at 2.02 Å.", "N_O(-1)": "One N lies on a 6-fold site of O, with 2 Al at 1.90 Å and 4 La at 2.46 to 2.76 Å."}, "primitive_cell_Å": ["-2.6844 1.5498 4.3704", "-2.6844 -1.5498 -4.3704", "0.0000 -3.0997 4.3704"], "supercell_matrix": [[-1, 1, -1], [-1, 1, 3], [3, 1, -1]], "nearest_image_Å": 13.1}, "run_times": ["r²SCAN relaxation in VASP, with core levels and a triplet's single point, 3 runs (160 atoms): 1,157 to 1,467 s each on 16 vCPUs (AMD EPYC).", "r²SCAN relaxation of the perfect cell in VASP, with core levels (160 atoms): 335 s on 16 vCPUs (Intel Xeon).", "r²SCAN single point in VASP, and its Bader charges in critic2, 4 runs (160 atoms): 338 to 606 s each on 16 vCPUs (AMD EPYC, Intel Xeon).", "r²SCAN single points without a core hole and with each, in VASP, from a semilocal warm-up, 4 runs (160 atoms): 639 to 2,990 s each on 16 vCPUs (AMD EPYC, Intel Xeon).", "HSE06 single point without a core hole, in VASP, from a semilocal warm-up, 4 runs (160 atoms): 1,939 to 2,750 s each on 16 vCPUs (AMD EPYC, Intel Xeon).", "HSE06 single point with a core hole, in VASP, from a semilocal warm-up, 6 runs (160 atoms): 1,308 to 2,663 s each on 16 vCPUs (AMD EPYC, Intel Xeon).", "PBEsol single points without a core hole and with each, in VASP, from a semilocal warm-up, 4 runs (160 atoms): 331 to 1,645 s each on 16 vCPUs (AMD EPYC, Intel Xeon).", "PBEsol single point without a core hole, in VASP, from a semilocal warm-up (160 atoms): 353 s on 16 vCPUs (AMD EPYC)."]}